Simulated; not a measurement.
{"formula": "Ag2SO4", "space_group": "Fddd", "property": "band gap", "method": {"name": "HSE06, without phonons or spin–orbit coupling, but for the values that name the coupling", "program": "dft", "known_error": "In our tests on 80 compounds of Cu or Ag, HSE06 missed the measured gap by 0.35 eV on average, and was usually too narrow."}, "notes": ["HSE06's band edges were sought on its k-mesh, at points where the ground state's bands lie at or near their edges, and where its own levels pointed to a narrower gap. So a place that symmetry doesn't fix is usually taken from those bands, and is only rough.", "Coordinates of k are in the reciprocal axes of the conventional cell."], "caution": "The crystal's structure or ground state is in some doubt; see the notes after the results.", "values": {"band_gap_eV": 3.01, "gap_type": "indirect", "valence_top_at": "near k = (0, 0, 0.83)", "conduction_bottom_at": "Γ", "least_direct_gap_eV": 3.29, "least_direct_gap_at": "Γ", "band_gap_with_spin_orbit_eV": 2.99}, "measured": ["The measured optical gap is 3.86 eV, at room temperature, by diffuse reflectance, on a polycrystalline sample, taken here to be of the form with space group Fddd (Yang et al., arXiv:2104.07920, 2021).", "A measured optical gap includes the effect of vibrations, which usually narrow it, by as much as 1 eV in the widest gaps. The exciton's binding lowers it too, and only some calculations include that. It can lie above a calculated one where the gap is indirect or forbidden, or where it is read from a Tauc plot, which depends on the kind of transition that is assumed.", "Measured: band gap 3.86 eV (orthorhombic, powder, 300 K, UV-vis-NIR diffuse reflectance)."], "structure": {"origin_choice": 2, "cell": {"a": 5.574, "b": 10.954, "c": 12.542}, "sites": [["Ag", "16f", 0.125, 0.4263, 0.125], ["S", "8a", 0.125, 0.125, 0.125], ["O", "32h", 0.0267, 0.2955, 0.4436]], "relaxed_in": "r²SCAN", "starting_structure": "a measured one from the Crystallography Open Database"}, "ground_state": {"method": "r²SCAN", "program": "dft", "energy_above_hull_meV_per_atom": 0, "band_gap_eV": 1.69, "magnetic_order": "none"}, "notes_on_the_results": {"notes": ["The gap with spin–orbit coupling is HSE06's, less the 0.02 eV that the coupling takes from the gap in r²SCAN on this structure.", "The remaining notes are on the crystal's structure and ground state.", "Its cell's b ends 7% longer than in the measured structure from which it began, which is beyond the usual error."]}, "run_times": {"this_property": ["HSE06 single point with band energies (14 atoms, 4×4×4 k-mesh, bands at 1 k-point): 40 s on 16 vCPUs (Intel Xeon).", "r²SCAN+SOC single point with band energies (14 atoms, 4×4×4 k-mesh, with a search for the band edges): 3.3 min on 16 vCPUs (AMD EPYC).", "Together these used 63 vCPU-minutes.", "Of these, the runs added for a study of the band edges with spin–orbit coupling used 52 vCPU-minutes."]}}